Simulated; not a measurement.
{"formula": "VNi12Ge3", "space_group": "P4/mmm", "property": "Bader charges", "method": {"name": "r²SCAN, with Bader's analysis of the density", "program": "our DFT code", "known_error": "In our tests on over 100 crystals, our DFT code's and VASP's mean charges of an element differed by 0.01 e in the median, and by about 0.3 e at most, in perchlorates, where our DFT code's match a calculation with all the electrons."}, "notes": ["Sites are numbered by element in the order of the structure's list, and are given only where an element's atoms differ by 0.05 e or more.", "A Bader charge is not an oxidation state: in a salt it's usually smaller, and in an alloy it also counts how the atoms share the space.", "Our own script averages the atoms' charges, and gives any maximum of the density on a bond between two like atoms of a non-metal or metalloid to those atoms.", "Electrons between the atoms, as in an electride, count as an atom's unless the density has a maximum there."], "structure": {"cell": {"a": 3.53, "c": 14.098}, "sites": [["V", "1a", 0, 0, 0], ["Ni", "1c", 0.5, 0.5, 0], ["Ni", "1d", 0.5, 0.5, 0.5], ["Ni", "2h", 0.5, 0.5, 0.2482], ["Ni", "4i", 0, 0.5, 0.1217], ["Ni", "4i", 0, 0.5, 0.3743], ["Ge", "1b", 0, 0, 0.5], ["Ge", "2g", 0, 0, 0.2513]], "relaxed_in": "r²SCAN", "starting_structure": "a calculated one from the Alexandria database"}, "values": {"mean_charges_e": {"V": 1.17, "Ni": -0.15, "Ge": 0.2}, "charges_of_unlike_sites_e": {"Ni1": -0.34, "Ni2": -0.08, "Ni3": -0.08, "Ni4": -0.22, "Ni5": -0.07}, "mean_basin_volumes_Å3": {"V": 9.0, "Ni": 10.8, "Ge": 12.4}}, "ground_state": {"method": "r²SCAN", "program": "our DFT code", "energy_above_hull_meV_per_atom": 1, "magnetic_order": "none"}, "run_times": {"this_property": ["Our DFT code, r²SCAN single point with Bader charges (16 atoms, 1,176 k-points): 23 s on 16 vCPUs (AMD EPYC)."]}}